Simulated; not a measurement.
{"material": "amorphous SiO₂/largely crystalline HfO₂ with an oxide layer of 50% Ta and 50% Tl", "family": "dipole layers between amorphous silica and largely crystalline hafnia", "design": {"dopant": "Tl", "codopant": "Ta", "share": 50}, "added_cations_1e14_per_cm2": {"Ta": 3.63, "Tl": 3.63}, "method": "Learned potentials made this structure. NEP89 quenched the two films, and PET-MAD relaxed them, and then, with every mass set to 25 u, melted the middle of the stack at 5000 K, held it at 3200 K for 4.5 ps, cooled it to 1400 K in 9 ps and then to 100 K, and relaxed it. r²SCAN at 500 eV (PAW, Γ point, dipole correction) then relaxed it for up to 12 steps, towards 0.12 eV/Å. Atoms tagged 0 stayed where the potentials put them, and those tagged 2 moved as one body. The undoped stacks' and crystalline oxides' values were calculated beforehand in the DFT code, with the same PAW files. A threshold shift is the vacuum step of a blank, which is the same stack with a layer of HfO₂, less this stack's.", "check_against_measurements": "This method missed its check: for six elements, differences between mean shifts were 0.32 V off, where 0.25 was allowed and predicting no change gives 0.44. That supports a large change's direction, and not its size. The other quantities are unchecked. No measured shift was compared for Tl.", "limits": "There is no silicon channel, gate metal or fixed charge, and the layer was put at the interface by hand. The potentials have no explicit long-range electrostatics. PET-MAD's energies favour large dipoles more than r²SCAN's do, so it probably exaggerates differences between layers. The slab's free faces can set its gap. The melt's height is fixed by an assumed volume for each oxide, which the added thickness mostly repeats.", "note": "This is one small glass. Its step scatters from glass to glass by 0.6 to 1.2 V, depending on the layer, so only the mean of many is a prediction. A state's shares are as the DFT code divides it among the atoms, and another division would give other shares.", "zero_of_the_shifts": "The blank only adds HfO₂ to HfO₂, which should shift nothing, yet its vacuum step lies 0.26 ± 0.05 V from that of the stack with no layer, for an unknown cause. So the zero of these shifts is unsure by about that much, and those from the blank were mostly more negative than the measured ones.", "threshold_shift_of_all_cells_V": {"mean": -0.627, "standard_error": 0.073, "cells": 128, "mean_from_the_stack_with_no_layer": -0.362}, "r2SCAN": {"vacuum_step_hafnia_less_silica_eV": -0.948, "slab_gap_eV": 3.804, "highest_filled_state_shares": {"O": 0.54, "Si": 0.02, "Hf": 0.01, "Tl": 0.42, "Ta": 0.01}, "lowest_empty_state_shares": {"O": 0.38, "Si": 0.0, "Hf": 0.52, "Tl": 0.01, "Ta": 0.09}, "threshold_shift_V": 0.214, "largest_force_left_eV_per_angstrom": 0.114, "dopants": {"Ta": {"effective_coordination_number": 4.74, "oxygen_bond_angstrom": 1.91, "share_of_its_oxygens_on_Si": 0.41, "share_of_its_oxygens_on_Hf": 0.29}, "Tl": {"effective_coordination_number": 4.3, "oxygen_bond_angstrom": 2.681, "share_of_its_oxygens_on_Si": 0.56, "share_of_its_oxygens_on_Hf": 0.25}}, "Si_O_Si_bridges": 42, "oxygens_on_one_Si": 12, "O_O_bonds": 0}, "structure_from_the_learned_potentials": {"cell_angstrom": [10.5, 10.5, 30.0], "elements": "O O Si O O O O O O O Si O O O Si Si O O Si Si O O Si Si O O Si O Si Si O Si Si Si Si Si O Si Si O Si O Si O O O O O Si O O O O O O Si O O O O O O O Si O O Si O O O O O O Hf Hf Hf O O O Hf O O O O O Hf O O O Hf Hf Hf O O O Hf O O O O O Hf O O O O O O O Hf O O O O Hf O Hf O O Hf Hf O O O Hf O O O O O Hf O Hf Hf Hf Hf O Hf O O O Hf O Hf Tl Ta Tl O O O Ta Ta Tl O O Ta O O O O O O O Tl", "tags": "10100010110100101111011010000011100011111111101011110000100000100001011122112221211122111112122221211212212122121111121221112222222111121112222111111111111111111111", "positions_angstrom": [[4.168, 9.256, 15.401], [10.096, 2.97, 6.406], [2.614, 9.28, 15.937], [10.276, 7.886, 8.529], [8.275, 9.634, 7.886], [0.673, 5.413, 7.648], [7.48, 2.77, 10.109], [6.567, 9.819, 5.741], [8.805, 5.124, 10.566], [2.337, 8.781, 12.077], [7.968, 6.648, 6.755], [8.197, 5.311, 14.187], [10.433, 0.871, 7.95], [6.603, 4.826, 8.747], [6.252, 5.978, 17.591], [10.237, 1.318, 6.396], [3.768, 3.722, 16.978], [10.481, 9.641, 12.466], [5.112, 0.135, 12.045], [9.92, 9.998, 10.971], [8.426, 7.992, 5.899], [6.61, 7.421, 17.034], [7.686, 1.672, 11.286], [3.906, 7.888, 8.305], [0.698, 10.063, 9.97], [9.047, 0.356, 5.772], [1.273, 0.52, 8.782], [5.052, 3.951, 6.925], [8.095, 9.594, 6.273], [8.754, 8.41, 8.838], [3.983, 1.133, 11.333], [3.598, 8.085, 11.348], [3.381, 2.269, 10.267], [2.573, 0.771, 6.242], [4.541, 2.48, 7.376], [5.128, 10.182, 6.406], [3.352, 6.454, 11.455], [1.254, 8.937, 13.26], [5.317, 10.39, 15.199], [5.002, 1.18, 16.131], [8.063, 4.148, 9.483], [0.827, 7.548, 13.9], [10.255, 5.686, 11.175], [0.789, 6.365, 10.095], [6.516, 0.546, 11.317], [2.347, 10.496, 7.677], [5.268, 0.421, 13.637], [4.578, 6.407, 8.156], [2.583, 4.989, 11.907], [0.929, 4.743, 11.823], [5.04, 3.408, 14.348], [1.973, 1.728, 9.637], [7.896, 7.128, 8.324], [5.435, 1.147, 7.088], [3.135, 2.264, 6.58], [9.962, 4.317, 7.368], [4.829, 9.009, 11.979], [4.354, 2.448, 8.983], [2.32, 7.533, 8.066], [6.473, 6.124, 6.398], [8.878, 5.3, 6.645], [1.109, 0.936, 5.561], [3.895, 8.463, 9.798], [0.96, 6.769, 8.542], [9.624, 3.639, 8.815], [4.681, 8.892, 7.291], [5.628, 5.337, 7.548], [2.932, 4.826, 13.439], [3.78, 10.468, 5.482], [10.191, 5.349, 18.718], [9.116, 0.904, 11.128], [3.183, 3.713, 11.002], [5.75, 5.634, 22.507], [7.004, 2.132, 24.089], [8.671, 3.947, 19.277], [5.994, 2.204, 20.403], [8.473, 5.637, 22.694], [5.75, 2.133, 22.507], [5.712, 0.384, 24.464], [3.298, 7.41, 19.295], [5.711, 7.389, 24.463], [1.875, 0.227, 20.27], [4.683, 2.111, 18.865], [9.891, 3.926, 20.89], [0.458, 3.885, 24.455], [9.589, 7.385, 22.982], [4.38, 9.121, 18.94], [4.937, 6.006, 18.652], [7.216, 3.975, 20.732], [3.399, 0.481, 18.942], [8.487, 0.621, 19.043], [7.007, 9.131, 24.089], [2.165, 2.209, 18.743], [3.225, 2.136, 22.703], [5.753, 9.13, 22.505], [9.587, 3.885, 22.981], [0.458, 0.384, 24.456], [9.953, 7.351, 20.843], [8.474, 9.134, 22.695], [4.625, 3.997, 20.67], [7.357, 5.423, 18.658], [4.337, 7.388, 22.993], [9.926, 2.25, 18.907], [8.154, 7.383, 24.512], [2.899, 3.885, 24.515], [9.006, 10.472, 17.176], [5.711, 3.887, 24.464], [1.408, 8.293, 18.724], [8.152, 3.885, 24.507], [1.75, 9.134, 24.088], [6.756, 9.791, 15.61], [0.457, 7.385, 24.456], [7.412, 2.324, 18.82], [8.704, 8.118, 14.999], [6.15, 5.782, 20.476], [7.234, 9.462, 18.613], [0.84, 2.098, 20.333], [0.501, 5.629, 22.499], [9.461, 7.825, 17.525], [1.751, 5.633, 24.087], [7.006, 5.635, 24.088], [2.177, 7.78, 16.371], [4.585, 0.44, 20.817], [2.543, 10.383, 17.136], [9.588, 0.386, 22.983], [3.222, 9.137, 22.703], [2.898, 0.386, 24.518], [3.223, 5.636, 22.701], [0.497, 2.133, 22.501], [8.154, 0.384, 24.51], [4.339, 0.386, 22.994], [9.84, 0.183, 20.595], [0.635, 6.778, 17.386], [0.626, 8.933, 20.444], [6.008, 9.177, 20.34], [4.339, 3.887, 22.992], [1.896, 3.883, 20.525], [3.376, 3.838, 18.97], [4.593, 7.325, 20.869], [0.5, 9.13, 22.501], [8.471, 2.134, 22.694], [1.752, 2.134, 24.087], [2.897, 7.385, 24.516], [0.79, 5.631, 20.43], [8.906, 0.281, 14.398], [8.2, 3.439, 14.258], [4.622, 6.258, 14.405], [10.464, 5.871, 15.734], [7.067, 7.496, 20.537], [6.065, 4.923, 16.434], [7.976, 8.819, 16.893], [5.34, 3.101, 16.057], [0.747, 1.906, 16.53], [9.632, 6.62, 12.319], [7.108, 0.457, 20.596], [9.619, 6.695, 14.273], [7.352, 2.736, 15.763], [2.03, 7.316, 20.868], [8.824, 8.925, 10.374], [9.901, 2.99, 14.43], [7.652, 2.505, 12.677], [2.247, 5.721, 18.682], [1.744, 9.801, 14.577], [2.663, 2.531, 13.896]]}, "structure_after_r2SCAN": {"cell_angstrom": [10.5, 10.5, 30.0], "elements": "O O Si O O O O O O O Si O O O Si Si O O Si Si O O Si Si O O Si O Si Si O Si Si Si Si Si O Si Si O Si O Si O O O O O Si O O O O O O Si O O O O O O O Si O O Si O O O O O O Hf Hf Hf O O O Hf O O O O O Hf O O O Hf Hf Hf O O O Hf O O O O O Hf O O O O O O O Hf O O O O Hf O Hf O O Hf Hf O O O Hf O O O O O Hf O Hf Hf Hf Hf O Hf O O O Hf O Hf Tl Ta Tl O O O Ta Ta Tl O O Ta O O O O O O O Tl", "tags": "10100010110100101111011010000011100011111111101011110000100000100001011122112221211122111112122221211212212122121111121221112222222111121112222111111111111111111111", "positions_angstrom": [[4.175, 9.15, 15.313], [10.096, 2.97, 6.406], [2.631, 9.16, 15.87], [10.276, 7.886, 8.529], [8.275, 9.634, 7.886], [0.673, 5.413, 7.648], [7.479, 2.73, 10.046], [6.567, 9.819, 5.741], [8.794, 5.088, 10.561], [2.343, 8.778, 12.041], [7.968, 6.648, 6.755], [8.168, 5.297, 14.128], [10.433, 0.871, 7.95], [6.603, 4.826, 8.747], [6.221, 5.888, 17.488], [10.237, 1.318, 6.396], [3.742, 3.601, 16.891], [10.484, 9.612, 12.444], [5.115, 0.124, 12.015], [9.922, 9.986, 10.957], [8.426, 7.992, 5.899], [6.619, 7.32, 16.921], [7.684, 1.652, 11.243], [3.906, 7.888, 8.305], [0.698, 10.048, 9.953], [9.047, 0.356, 5.772], [1.273, 0.52, 8.782], [5.052, 3.951, 6.925], [8.095, 9.594, 6.273], [8.754, 8.41, 8.838], [3.985, 1.123, 11.316], [3.607, 8.087, 11.325], [3.38, 2.262, 10.265], [2.573, 0.771, 6.242], [4.541, 2.48, 7.376], [5.128, 10.182, 6.406], [3.351, 6.455, 11.391], [1.25, 8.882, 13.22], [5.312, 10.301, 15.14], [4.998, 1.071, 16.097], [8.057, 4.126, 9.47], [0.855, 7.462, 13.811], [10.246, 5.662, 11.152], [0.781, 6.336, 10.08], [6.517, 0.523, 11.276], [2.347, 10.496, 7.677], [5.276, 0.382, 13.604], [4.578, 6.407, 8.156], [2.592, 5.0, 11.885], [0.929, 4.749, 11.835], [5.054, 3.273, 14.271], [1.971, 1.727, 9.632], [7.896, 7.128, 8.324], [5.435, 1.147, 7.088], [3.135, 2.264, 6.58], [9.962, 4.317, 7.368], [4.843, 8.996, 11.948], [4.354, 2.448, 8.983], [2.32, 7.533, 8.066], [6.473, 6.124, 6.398], [8.878, 5.3, 6.645], [1.109, 0.936, 5.561], [3.898, 8.486, 9.782], [0.96, 6.769, 8.542], [9.624, 3.639, 8.815], [4.681, 8.892, 7.291], [5.628, 5.337, 7.548], [2.979, 4.871, 13.41], [3.78, 10.468, 5.482], [10.177, 5.244, 18.619], [9.122, 0.894, 11.1], [3.166, 3.707, 10.989], [5.733, 5.527, 22.41], [6.988, 2.025, 23.991], [8.648, 3.848, 19.184], [5.972, 2.111, 20.306], [8.456, 5.529, 22.596], [5.733, 2.026, 22.409], [5.696, 0.276, 24.366], [3.278, 7.309, 19.195], [5.694, 7.282, 24.366], [1.848, 0.112, 20.179], [4.66, 2.004, 18.775], [9.871, 3.829, 20.792], [0.441, 3.778, 24.358], [9.572, 7.277, 22.884], [4.358, 9.017, 18.856], [4.925, 5.954, 18.545], [7.204, 3.876, 20.646], [3.383, 0.375, 18.874], [8.452, 0.531, 18.97], [6.99, 9.024, 23.991], [2.127, 2.086, 18.647], [3.208, 2.028, 22.605], [5.736, 9.022, 22.408], [9.57, 3.777, 22.883], [0.442, 0.277, 24.358], [9.936, 7.235, 20.745], [8.458, 9.026, 22.597], [4.605, 3.898, 20.562], [7.314, 5.294, 18.54], [4.32, 7.28, 22.896], [9.889, 2.146, 18.825], [8.137, 7.275, 24.414], [2.882, 3.777, 24.418], [9.018, 10.372, 17.119], [5.694, 3.78, 24.366], [1.357, 8.168, 18.632], [8.135, 3.777, 24.41], [1.732, 9.026, 23.991], [6.757, 9.7, 15.532], [0.44, 7.277, 24.358], [7.375, 2.223, 18.733], [8.742, 8.099, 14.914], [6.126, 5.679, 20.379], [7.222, 9.349, 18.532], [0.812, 1.986, 20.241], [0.484, 5.521, 22.402], [9.441, 7.703, 17.418], [1.734, 5.525, 23.99], [6.989, 5.527, 23.991], [2.203, 7.662, 16.304], [4.56, 0.337, 20.722], [2.54, 10.257, 17.068], [9.571, 0.278, 22.885], [3.205, 9.03, 22.605], [2.881, 0.278, 24.42], [3.206, 5.529, 22.604], [0.48, 2.025, 22.403], [8.137, 0.276, 24.413], [4.322, 0.278, 22.897], [9.815, 0.089, 20.511], [0.632, 6.66, 17.293], [0.602, 8.821, 20.354], [5.987, 9.062, 20.249], [4.322, 3.78, 22.894], [1.873, 3.77, 20.424], [3.335, 3.716, 18.875], [4.572, 7.212, 20.77], [0.482, 9.022, 22.403], [8.454, 2.026, 22.597], [1.734, 2.027, 23.99], [2.88, 7.277, 24.419], [0.772, 5.53, 20.339], [8.853, 0.234, 14.325], [8.142, 3.422, 14.225], [4.911, 6.17, 14.173], [10.469, 5.78, 15.636], [7.05, 7.386, 20.452], [5.986, 4.867, 16.307], [7.973, 8.72, 16.822], [5.331, 2.992, 15.992], [0.648, 1.58, 16.478], [9.598, 6.632, 12.25], [7.076, 0.353, 20.506], [9.622, 6.648, 14.202], [7.341, 2.702, 15.767], [2.014, 7.225, 20.778], [8.818, 8.915, 10.372], [9.84, 2.995, 14.394], [7.643, 2.506, 12.615], [2.235, 5.614, 18.597], [1.737, 9.719, 14.549], [2.504, 2.637, 13.953]]}, "run_times": ["melt and quench of 2 cells with the learned potential PET-MAD, 64 runs (164 atoms): 2,117 to 5,622 s each on 4 vCPUs (AMD EPYC, Intel Xeon).", "r²SCAN relaxation, 128 runs (164 atoms): 115 to 777 s each on 16 vCPUs (AMD EPYC, Intel Xeon).", "HSE06 single point, 4 runs (164 atoms): 643 to 810 s each on 16 vCPUs (AMD EPYC)."]}